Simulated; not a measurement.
{"formula": "ZrTi5N6", "space_group": "C2/m", "property": "orbital make-up of the electronic states", "method": {"name": "r²SCAN, with Löwdin's projections of the states", "program": "our DFT code", "known_error": "In our tests on 61 crystals, our DFT code and VASP agreed within 0.05 eV on a centre and 1 point on a share nine times in ten, but another choice of orbitals often changes a share by 10 to 60% of itself, and typically moves a centre by 0.1 eV, or by 0.3 for an early metal's d and 0.7 for a metal's p."}, "notes": ["Our DFT code projects the states on free atoms' orbitals, made orthogonal by Löwdin's method, and our own script averages over energy, so counts and shares are approximate.", "A shell's centre is the mean energy of the middle 80% of its filled states, over all its element's atoms, and its marks are the means around their 10% and 90% points. Its count includes its share of the bonds, so a formally empty shell has one too.", "What a shell has below the lowest energy that is counted, as in the 2s bands of N, O and F, is left out, so its count can be short.", "Energies are from the Fermi level, and states are counted down to −12 eV. A shell may have gaps between its marks, so its centre is a mean and needn't be a level. Weight in a distant band can pull a mark far out, and the centre too.", "Densities of states are of both spins, and are converged to about 5%, except beside narrow peaks and in dips. Those at the Fermi level are averaged over about 0.1 eV, so beside a steep edge they take in its tail.", "The rest of the states lies in shells that aren't named, such as most elements' outer s, or in no orbital, as between the atoms. Most metals' empty p shells aren't projected on, so their neighbours' counts and shares take in part of that weight."], "structure": {"cell": {"a": 5.267, "b": 9.135, "c": 5.263, "beta": 109.42}, "sites": [["Zr", "2a", 0, 0, 0], ["Ti", "2d", 0, 0.5, 0.5], ["Ti", "4g", 0, 0.3324, 0], ["Ti", "4h", 0, 0.1703, 0.5], ["N", "4i", 0.2573, 0, 0.7444], ["N", "8j", 0.2436, 0.3292, 0.7438]], "relaxed_in": "r²SCAN", "starting_structure": "a calculated one from the Alexandria database"}, "values": {"filled_shells": {"Zr 4d": {"electrons_per_atom": 2.4, "centre_eV": -4.8, "lower_mark_eV": -7.3, "upper_mark_eV": -0.7}, "Ti 3d": {"electrons_per_atom": 2.5, "centre_eV": -3.93, "lower_mark_eV": -6.7, "upper_mark_eV": -0.4}, "N 2p": {"electrons_per_atom": 4.2, "centre_eV": -5.46, "lower_mark_eV": -7.1, "upper_mark_eV": -3.7}}, "states_at_the_fermi_level_per_eV_per_atom": 0.42, "mean_states_per_eV_per_atom_in_ranges_from_the_fermi_level": {"−1.5 to 0 eV": 0.27, "−0.3 to 0 eV": 0.37, "0 to 0.3 eV": 0.46, "0 to 1.5 eV": 0.67}, "shares_at_the_fermi_level_percent": {"Ti 3d": 78, "N 2p": 13, "Zr 4d": 7, "the rest": 2}, "states_at_the_fermi_level_per_eV_per_atom_of_its_element": {"Zr 4d": 0.33, "Ti 3d": 0.78, "N 2p": 0.11}}, "ground_state": {"method": "r²SCAN", "program": "our DFT code", "energy_above_hull_meV_per_atom": 39, "magnetic_order": "none"}, "notes_on_the_results": {"notes": ["Within 1.5 eV of the Fermi level the density of states, per eV and atom and averaged over about 0.1 eV, is highest (1.15) at the upper end of that range. Within 1.5 eV of the Fermi level it is lowest (0.14) at the lower end of that range."]}, "run_times": {"this_property": ["Our DFT code, r²SCAN single point with density of states (12 atoms, 448 k-points, 2,925-point k-mesh for the density of states): 32 s on 16 vCPUs (AMD EPYC)."]}}